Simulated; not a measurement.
{"formula": "BaEuZn2O2Se2", "space_group": "P3m1", "property": "magnetic ground state among collinear orders", "method": {"name": "r²SCAN", "program": "dft", "known_error": "On compounds whose moments are Eu's in our tests, it told rightly whether a magnet has a net moment or is an antiferromagnet in 40 of 65, gave a net moment to 25 of the 51 antiferromagnets, and gave moments to all 6 that have no magnetic order. Its competing phases and elements may have used any of our builds. Put on one zero, their energies agreed within 0.13 meV per atom in nine of ten, but about one magnetic run in fifty ended in another state."}, "notes": ["The moments are spins alone, and a site's is that within a sphere whose radius is about 0.4 of its atom's shortest bond.", "A label such as O1 counts that element's sites, in the structure's order.", "The polarisation is averaged over about 0.1 eV.", "r²SCAN can make the volume of a compound of divalent Eu 5% too small.", "r²SCAN can choose the wrong magnetic order in a metal."], "caution": "Some of these results are doubtful; see the notes after them.", "values": {"magnetic_order": "ferromagnetic", "kind_of_order_is_decided_in_this_method": false, "net_moment_μB_per_formula_unit": 6.96, "magnetisation_T": 0.47, "site_moments_μB": {"Eu": 6.66, "O1": -0.05}, "spin_polarisation_at_fermi_level_percent": 86, "list_of_orders": [{"order": "spins opposed in none of the Eu–Eu pairs at 4.08 Å, none at 7.07 Å and all at 11.95 Å", "energy_meV_per_magnetic_atom": 0.0}, {"order": "parallel spins", "energy_meV_per_magnetic_atom": 0}, {"order": "spins opposed in none of the Eu–Eu pairs at 4.08 Å, none at 7.07 Å and half at 11.95 Å", "energy_meV_per_magnetic_atom": 0.0}, {"order": "spins opposed in 2/3 of the Eu–Eu pairs at 4.08 Å, 1/3 at 7.07 Å and all at 11.95 Å", "energy_meV_per_magnetic_atom": 6.6}]}, "structure": {"cell": {"a": 4.08, "c": 11.952}, "sites": [["Ba", "1a", 0, 0, 0], ["Eu", "1b", "1/3", "2/3", 0.5009], ["Zn", "1c", "2/3", "1/3", 0.2915], ["Zn", "1c", "2/3", "1/3", 0.7696], ["O", "1c", "2/3", "1/3", 0.4504], ["O", "1c", "2/3", "1/3", 0.9282], ["Se", "1a", 0, 0, 0.6948], ["Se", "1b", "1/3", "2/3", 0.2184]], "relaxed_in": "r²SCAN", "starting_structure": "a calculated one from the Open Quantum Materials Database"}, "ground_state": {"method": "r²SCAN", "program": "dft", "energy_above_hull_meV_per_atom": 39}, "notes_on_the_results": {"notes": ["By their coarse meshes of k-points, the list's energies can be several meV off.", "The magnetic order is undecided, since the lowest states are too close to rank with confidence. One of them has opposed spins and no net moment, and the values are for another.", "This is the lowest state found from ten collinear starts. The list's distances and energies, per Eu, are from rougher runs with fewer k-points, on the structure relaxed from parallel spins. With the full k-points, and relaxed only where that promised a gain, the best other state lies within 0.1 meV per Eu of it. The list leaves out further states, from +7.1 up.", "r²SCAN puts europium's filled 4f states too high, which often closes a gap, and then makes its magnetic order and spin polarisation unreliable. In that functional the crystal's electrons nearly fill whole bands, so the real one may well be a semiconductor."]}}